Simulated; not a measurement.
{"material": "AlN with Mg on 25% of the cation sites and Ge on 25% of the cation sites, stress-free", "series": ["AlN with 12 Mg on cation sites and 12 X on cation sites, in a cell of 48 formula units, stress-free: the element X changes", "AlN with 12 X on cation sites and 12 Ge on cation sites, in a cell of 48 formula units, stress-free: the element X changes", "AlN with n Mg on cation sites and n Ge on cation sites, in a cell of 48 formula units, stress-free: the number n changes"], "method": "Plane-wave PAW DFT in our DFT code, with static nuclei, in a neutral periodic cell of 48 formula units, Al24Mg12Ge12N48. Structures were searched with the learned potential PET-MAD, which also proposed the steps, and relaxed on r²SCAN+rVV10's forces at the k-point (¼, ¼, ¼). Values in r²SCAN, PBEsol and LDA are each relaxed again in that functional, on its own lattice, and HSE06's are single points on the r²SCAN+rVV10 structures. Energies, gaps and charges are taken on four k-points that include Γ, after a search for lower electronic states, which also tries spin in the main method, and in the others if the gap is narrow. A gap is between the last filled and the first empty level there, a defect's included. The smooth cutoff is centred at 570 eV, or 510 eV in HSE06. The cell's size and c/a are free, and it keeps its hexagonal or cubic shape. The cations are in one fixed quasi-random arrangement. Coordinations are Hoppe's effective ones, with their weighted bond lengths. The layered structure is the wurtzite's own cell, relaxed with each column's mean buckling held at zero, so it needn't be a minimum. Rock salt and zinc blende have a quasi-random arrangement of their own. Two cells' levels are lined up by the mean electrostatic potential at their N atoms. There is no vibrational, surface or interface energy.", "known_errors": ["The checks against measurements give mean differences, for r²SCAN+rVV10 unless another method is named. Our marks were set beforehand. A value's is in brackets, and changes between compositions or stresses have to be within 50% of their size, with 80% going the right way.", "The lattice constant a, against AlScN and GaScN films: 0.8% off on 13 values (mark 1%); the changes are 31% off; 9 of 9 go the right way. This met our marks.", "The ratio c/a, against AlScN, AlBN, GaScN and ZnMgO films: 0.9% off on 20 values (mark 1.5%); the changes are 33% off; 12 of 12 go the right way. This met our marks.", "The HSE06 gap, against AlScN, AlBN, AlYN and ZnMgO films: 12% off on 13 values (mark 10%); the changes are 39% off; 7 of 8 go the right way. This missed our marks.", "The dopant's share past which rock salt is lower than wurtzite, against where it first appears in films: 33% off on 4 values (mark 25%). This missed our marks. It's 49% against 35 to 40% in AlScN, 37% against 58% in ZnMgO, and 19% against 30% in AlCrN.", "Other dopants weren't checked, nor the effects of vacancies or strain.", "VASP's r²SCAN+rVV10 differs by 1% on 7 energies (of 339 meV per formula unit on average).", "In undoped crystals, on 33 energies (of 350 meV per formula unit on average), the differences from the RPA are 3% for r²SCAN+rVV10, 5% for r²SCAN, 9% for PBEsol, 6% for LDA and 4% for HSE06.", "A doped cell's stress-free phases are searched twice, the second time harder. So a lower form may remain.", "Another quasi-random arrangement of the dopants changed 36 energies between phases by 5% on average, and 27 meV per formula unit at most."], "energy_over_the_wurtzite_phase_meV_per_formula_unit": {"layered hexagonal (held flat)": {"r²SCAN+rVV10": 265.2, "r²SCAN": 276.1, "PBEsol": 232.2, "LDA": 230.4, "HSE06": 269.2, "methods_agree_on_the_sign": "yes"}, "rock salt": {"r²SCAN+rVV10": 334.6, "r²SCAN": 380.0, "PBEsol": 260.2, "LDA": 245.2, "HSE06": 355.0, "methods_agree_on_the_sign": "yes"}, "zinc blende": {"r²SCAN+rVV10": 41.2, "r²SCAN": 41.6, "PBEsol": 38.5, "LDA": 38.2, "HSE06": 44.9, "methods_agree_on_the_sign": "yes"}}, "lowest_of_these": {"r²SCAN+rVV10": "wurtzite", "r²SCAN": "wurtzite", "PBEsol": "wurtzite", "LDA": "wurtzite", "HSE06": "wurtzite"}, "changes": {"from": "AlN, stress-free", "the layered hexagonal (held flat) phase's energy over the wurtzite phase's, in meV per formula unit": {"r²SCAN+rVV10": 47.8, "r²SCAN": 48.7, "PBEsol": 47.5, "LDA": 49.2, "HSE06": 53.3, "methods_agree_on_the_sign": "yes"}, "the rock salt phase's energy over the wurtzite phase's, in meV per formula unit": {"r²SCAN+rVV10": 33.7, "r²SCAN": 37.8, "PBEsol": 51.5, "LDA": 51.2, "HSE06": 64.6, "methods_agree_on_the_sign": "yes"}, "the zinc blende phase's energy over the wurtzite phase's, in meV per formula unit": {"r²SCAN+rVV10": -6.7, "r²SCAN": -6.7, "PBEsol": -6.0, "LDA": -6.9, "HSE06": -7.4, "methods_agree_on_the_sign": "yes"}, "the wurtzite phase's gap, in eV": {"r²SCAN+rVV10": -2.66, "r²SCAN": -2.68, "PBEsol": -2.39, "LDA": -2.51, "HSE06": -2.54, "methods_agree_on_the_sign": "yes"}, "the wurtzite phase's last filled and first empty levels, in eV": {"HSE06": [1.41, -1.13]}}, "phases": {"wurtzite": {"search": "PET-MAD relaxed 51 starts, of which 51 kept this phase, and r²SCAN+rVV10 refined 2.", "r²SCAN+rVV10": {"a_A": 3.17, "c_A": 5.078, "c_over_a": 1.602, "mean_u": 0.3811, "least_and_most_buckling_of_a_column_A": [0.47, 0.69], "volume_per_cation_site_A3": 22.1, "by_element": {"Al": {"coordination": 3.9, "bond_A": 1.891, "bader_charge_e": 2.5}, "Mg": {"coordination": 3.9, "bond_A": 2.042, "bader_charge_e": 1.7}, "Ge": {"coordination": 3.8, "bond_A": 1.867, "bader_charge_e": 2.05}, "N": {"coordination": 3.7, "bond_A": 1.909, "bader_charge_e": -2.19}}}, "r²SCAN": {"a_A": 3.175, "c_A": 5.086}, "PBEsol": {"a_A": 3.18, "c_A": 5.091}, "LDA": {"a_A": 3.153, "c_A": 5.048}, "gap_eV": {"r²SCAN+rVV10": 2.23, "r²SCAN": 2.22, "PBEsol": 1.72, "LDA": 1.91, "HSE06": 3.09}}, "layered hexagonal (held flat)": {"r²SCAN+rVV10": {"a_A": 3.352, "c_A": 4.27, "c_over_a": 1.274, "mean_u": 0.5, "least_and_most_buckling_of_a_column_A": [0.0, 0.0], "volume_per_cation_site_A3": 20.78, "by_element": {"Al": {"coordination": 4.4, "bond_A": 1.948, "bader_charge_e": 2.52}, "Mg": {"coordination": 4.8, "bond_A": 2.089, "bader_charge_e": 1.71}, "Ge": {"coordination": 4.2, "bond_A": 1.915, "bader_charge_e": 2.11}, "N": {"coordination": 4.3, "bond_A": 1.965, "bader_charge_e": -2.21}}}, "r²SCAN": {"a_A": 3.357, "c_A": 4.278}, "PBEsol": {"a_A": 3.367, "c_A": 4.274}, "LDA": {"a_A": 3.339, "c_A": 4.233}, "gap_eV": {"r²SCAN+rVV10": 1.46, "r²SCAN": 1.47, "PBEsol": 0.98, "LDA": 1.0, "HSE06": 2.27}, "last_filled_and_first_empty_levels'_shifts_from_the_wurtzite_phase_eV": {"HSE06": [0.36, -0.46]}}, "rock salt": {"search": "PET-MAD relaxed 51 starts, of which 51 kept this phase, and r²SCAN+rVV10 refined 2.", "r²SCAN+rVV10": {"a_A": 4.13, "volume_per_cation_site_A3": 17.61, "by_element": {"Al": {"coordination": 5.9, "bond_A": 2.041, "bader_charge_e": 2.53}, "Ge": {"coordination": 5.8, "bond_A": 2.015, "bader_charge_e": 2.15}, "Mg": {"coordination": 5.9, "bond_A": 2.14, "bader_charge_e": 1.72}, "N": {"coordination": 5.8, "bond_A": 2.054, "bader_charge_e": -2.23}}}, "r²SCAN": {"a_A": 4.136}, "PBEsol": {"a_A": 4.143}, "LDA": {"a_A": 4.106}, "gap_eV": {"r²SCAN+rVV10": 2.87, "r²SCAN": 2.86, "PBEsol": 2.24, "LDA": 2.31, "HSE06": 3.64}, "last_filled_and_first_empty_levels'_shifts_from_the_wurtzite_phase_eV": {"HSE06": [-0.42, 0.13]}}, "zinc blende": {"search": "PET-MAD relaxed 51 starts, of which 51 kept this phase, and r²SCAN+rVV10 refined 2.", "r²SCAN+rVV10": {"a_A": 4.456, "volume_per_cation_site_A3": 22.13, "by_element": {"Al": {"coordination": 3.9, "bond_A": 1.89, "bader_charge_e": 2.49}, "Ge": {"coordination": 3.9, "bond_A": 1.876, "bader_charge_e": 2.03}, "Mg": {"coordination": 3.9, "bond_A": 2.035, "bader_charge_e": 1.69}, "N": {"coordination": 3.8, "bond_A": 1.911, "bader_charge_e": -2.17}}}, "r²SCAN": {"a_A": 4.463}, "PBEsol": {"a_A": 4.469}, "LDA": {"a_A": 4.431}, "gap_eV": {"r²SCAN+rVV10": 2.27, "r²SCAN": 2.27, "PBEsol": 1.74, "LDA": 1.94, "HSE06": 3.12}, "last_filled_and_first_empty_levels'_shifts_from_the_wurtzite_phase_eV": {"HSE06": [-0.07, -0.04]}}}, "r²SCAN+rVV10_structure_of_the_wurtzite_phase": {"cell_A": [[9.511, 0.0, 0.0], [0.0, 10.983, 0.0], [0.0, 0.0, 10.156]], "fractional_positions": {"Al": "0.9959 0.9986 0.0019; 0.1693 0.2469 0.0005; 0.9974 0.0030 0.5003; 0.1647 0.2489 0.5031; 0.9990 0.1691 0.7487; 0.1601 0.4116 0.7460; 0.9946 0.6658 0.2521; 0.0004 0.4996 0.5066; 0.9988 0.6627 0.7474; 0.3299 0.1662 0.2505; 0.4991 0.4171 0.2528; 0.4972 0.2484 0.5027; 0.5013 0.9250 0.2530; 0.5011 0.9174 0.7496; 0.8352 0.2496 0.9931; 0.6697 0.9992 0.5013; 0.8380 0.2462 0.5052; 0.6664 0.1697 0.7472; 0.8321 0.4167 0.7471; 0.6658 0.4980 0.9981; 0.8329 0.9204 0.2562; 0.6669 0.4978 0.5066; 0.8350 0.7550 0.5024; 0.6701 0.6654 0.7492", "Mg": "0.0044 0.1632 0.2456; 0.1686 0.4121 0.2490; 0.1645 0.9210 0.2417; 0.1675 0.9182 0.7499; 0.3371 0.0017 0.9976; 0.3318 0.0029 0.4980; 0.3377 0.1655 0.7426; 0.5047 0.4128 0.7498; 0.3325 0.4949 0.9994; 0.3321 0.6678 0.7474; 0.6706 0.0017 0.9982; 0.8326 0.7532 0.9970", "Ge": "0.0005 0.4961 0.9960; 0.1681 0.7511 0.0007; 0.1543 0.7567 0.5065; 0.5020 0.2520 0.9970; 0.4996 0.7498 0.9924; 0.3331 0.6617 0.2488; 0.3291 0.4913 0.5084; 0.5050 0.7555 0.5056; 0.6667 0.1663 0.2520; 0.8312 0.4162 0.2514; 0.6687 0.6680 0.2530; 0.8367 0.9220 0.7502", "N": "0.9813 0.9922 0.1821; 0.1776 0.2459 0.1806; 0.9987 0.1678 0.4481; 0.1635 0.4217 0.4499; 0.9874 0.0072 0.6854; 0.1538 0.2533 0.6872; 0.9997 0.1664 0.9397; 0.1523 0.4117 0.9363; 0.9837 0.5035 0.1849; 0.1663 0.7314 0.1900; 0.9959 0.6634 0.4395; 0.1512 0.9089 0.4443; 0.9942 0.4996 0.6910; 0.1521 0.7412 0.6823; 0.0117 0.6578 0.9377; 0.1554 0.9080 0.9550; 0.3477 0.0047 0.2024; 0.5071 0.2524 0.1933; 0.3325 0.1839 0.4358; 0.5008 0.4219 0.4416; 0.3460 0.9903 0.6941; 0.5166 0.2458 0.6782; 0.3402 0.1816 0.9448; 0.5124 0.4123 0.9525; 0.3465 0.5059 0.2017; 0.5027 0.7495 0.1919; 0.3340 0.6693 0.4415; 0.5156 0.9069 0.4364; 0.3235 0.4931 0.6863; 0.5154 0.7510 0.6836; 0.3326 0.6746 0.9500; 0.5082 0.9022 0.9345; 0.6681 0.0043 0.2033; 0.8193 0.2599 0.1843; 0.6688 0.1681 0.4374; 0.8330 0.4171 0.4371; 0.6715 0.0000 0.6893; 0.8323 0.2532 0.6916; 0.6674 0.1784 0.9364; 0.8343 0.4206 0.9401; 0.6680 0.5038 0.1947; 0.8272 0.7497 0.2036; 0.6652 0.6646 0.4397; 0.8320 0.9161 0.4443; 0.6812 0.5082 0.6857; 0.8342 0.7522 0.6912; 0.6542 0.6582 0.9377; 0.8424 0.9209 0.9274"}}, "run_times": ["one phase's search with PET-MAD, and its r²SCAN+rVV10 relaxations in our DFT code, 6 runs (96 atoms): 113 to 203 s each on 8 vCPUs (AMD EPYC, AMD EPYC 9755, Intel Xeon).", "one route's r²SCAN+rVV10 relaxations and elastic bands in our DFT code, with starts and steps from PET-MAD (96 atoms): 546 s on 8 vCPUs (AMD EPYC 9755).", "r²SCAN+rVV10 single points in our DFT code, with a search for lower electronic states and Bader charges (96 atoms): 633 s on 8 vCPUs (AMD EPYC 9755).", "the phases, bands and saddle relaxed again in r²SCAN, in our DFT code, with steps from PET-MAD (96 atoms): 381 s on 8 vCPUs (AMD EPYC 9755).", "r²SCAN single points in our DFT code, with a search for lower electronic states (96 atoms): 103 s on 8 vCPUs (AMD EPYC 9755).", "the phases, bands and saddle relaxed again in PBEsol, in our DFT code, with steps from PET-MAD (96 atoms): 384 s on 8 vCPUs (AMD EPYC 9755).", "PBEsol single points in our DFT code, with a search for lower electronic states (96 atoms): 81 s on 8 vCPUs (AMD EPYC 9755).", "the phases, bands and saddle relaxed again in LDA, in our DFT code, with steps from PET-MAD (96 atoms): 448 s on 8 vCPUs (AMD EPYC 9755).", "LDA single points in our DFT code, with a search for lower electronic states (96 atoms): 90 s on 8 vCPUs (AMD EPYC 9755).", "HSE06 single points in our DFT code, with a search for lower electronic states (96 atoms): 35 s on one H100."]}